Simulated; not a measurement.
{"formula": "Sr2CaO3", "space_group": "Fddd", "property": "Seebeck coefficient against doping and temperature", "of": {"carriers": "holes"}, "method": {"name": "Boltzmann equation at a constant relaxation time, on r²SCAN's bands with spin–orbit coupling", "program": "The DFT code and BoltzTraP2 26.3.1", "known_error": "In our only tests with gaps over 1 eV in r²SCAN, on three oxides and TiCoSb, whose gaps reach 2.2 eV, it fell short of all 14 measured coefficients, typically by a third. Our checks add no k-points between the lines that a note describes, so a value can occasionally be off by several times what they show, above all where many bands cross near an edge, as in a supercell."}, "notes": ["Each mass is that of one parabolic band with as many holes and the same conductivity or Seebeck coefficient.", "The values without an axis are for grains of all orientations side by side.", "While one sign of carrier conducts, the coefficient depends on how the relaxation time changes with energy, and not on its length. The second set of values has scattering in proportion to the density of states, which in doped crystals missed measurements by more, nearly always falling short, and sometimes had the wrong sign.", "Doping only moves the Fermi level in the static crystal's bands, which is crude at 10²¹ per cm³. Phonon drag and polarons are left out, and whether the crystal can be so doped or so heated isn't calculated.", "The remaining notes are on the crystal's structure and ground state.", "The gap in r²SCAN is typically 20 to 30% too narrow, by our tests."], "caution": "Some of these results are doubtful; see the notes after them.", "structure": {"origin_choice": 2, "cell": {"a": 7.134, "b": 10.085, "c": 21.387}, "sites": [["Sr", "16g", 0.125, 0.125, 0.041], ["Sr", "16g", 0.125, 0.125, 0.3761], ["Ca", "16g", 0.125, 0.125, 0.5419], ["O", "16e", 0.386, 0.125, 0.125], ["O", "32h", 0.1197, 0.3693, 0.7109]], "relaxed_in": "r²SCAN", "starting_structure": "a calculated one from the Alexandria database"}, "values": {"net_doping_per_cm3": [1e+18, 1e+19, 1e+20, 1e+21], "seebeck_coefficient_microvolt_per_K": {"300 K": [685, 488, 300, 152], "600 K": [812, 614, 417, 230], "900 K": [861, 663, 465, 270]}, "seebeck_coefficient_with_scattering_by_density_of_states_microvolt_per_K": {"300 K": [573, 376, 191, 63], "600 K": [705, 507, 312, 139], "900 K": [777, 579, 382, 194]}, "seebeck_coefficient_by_axis_microvolt_per_K": {"a": {"300 K": [682, 484, 294, 142], "600 K": [809, 611, 414, 229], "900 K": [862, 664, 466, 271]}, "b": {"300 K": [689, 492, 306, 163], "600 K": [814, 615, 418, 228], "900 K": [858, 660, 462, 265]}, "c": {"300 K": [682, 485, 295, 143], "600 K": [813, 615, 418, 233], "900 K": [866, 667, 469, 274]}}, "conductivity_over_relaxation_time_1e18_per_ohm_m_s": {"300 K": [0.017, 0.17, 1.7, 16], "600 K": [0.015, 0.15, 1.4, 14], "900 K": [0.012, 0.12, 1.2, 11]}, "conductivity_over_relaxation_time_by_axis_1e18_per_ohm_m_s": {"a": {"300 K": [0.014, 0.14, 1.4, 13], "600 K": [0.012, 0.12, 1.2, 11], "900 K": [0.0095, 0.095, 0.95, 9.1]}, "b": {"300 K": [0.022, 0.22, 2.2, 22], "600 K": [0.02, 0.2, 2.0, 19], "900 K": [0.016, 0.16, 1.6, 16]}, "c": {"300 K": [0.014, 0.14, 1.4, 13], "600 K": [0.012, 0.12, 1.2, 11], "900 K": [0.0098, 0.098, 0.97, 9.4]}}, "fermi_level_below_the_valence_band_top_eV": {"300 K": [-0.13, -0.07, 0.0, 0.08], "600 K": [-0.33, -0.21, -0.09, 0.04], "900 K": [-0.57, -0.39, -0.21, -0.03]}, "conductivity_mass_in_electron_masses": {"300 K": [1.7, 1.7, 1.7, 1.7], "600 K": [1.9, 1.9, 1.9, 2.0], "900 K": [2.4, 2.4, 2.4, 2.5]}, "seebeck_mass_in_electron_masses": {"300 K": [4.4, 4.4, 4.7, 6.2], "600 K": [5.9, 5.9, 6.0, 6.2], "900 K": [5.8, 5.8, 5.8, 5.7]}, "highest_power_factor_over_relaxation_time_1e10_W_per_m_K2_s": {"300 K": 37, "600 K": 73, "900 K": 82}, "doping_at_that_power_factor_per_cm3": {"300 K": 1e+21, "600 K": 1e+21, "900 K": 1e+21}, "seebeck_coefficient_at_that_power_factor_microvolt_per_K": {"300 K": 152, "600 K": 230, "900 K": 270}, "gap_of_these_bands_eV": 3.85}, "ground_state": {"method": "r²SCAN", "program": "dft", "energy_above_hull_meV_per_atom": 26, "magnetic_order": "none"}, "notes_on_the_results": {"notes": ["The bands have a gap of 3.85 eV, against a gap of 3.87 eV without spin–orbit coupling.", "Within 0.3 eV of their top, the valence bands have maxima at Γ (one valley, shared by 2 bands), at Γ (one valley, 0.06 eV lower), at the zone-boundary point k = (0, 1, 0) (one valley, shared by 2 bands, 0.10 eV lower), at Γ (one valley, 0.15 eV lower) and further off at other points. Here k is in the reciprocal axes of the conventional cell. Valleys with a barrier of under 15 meV between them count as one. Where two bands cross, the interpolation can make the crossing look like a valley.", "The sums count the calculated bands' states within 1.2 eV of the band edges, with BoltzTraP2's limit on the Fermi function's argument (fd._FD_XMAX) set to 60. For the second set, our script finds the mean squared velocity at each energy in bins of 0.005 meV, on up to eight randomly shifted k-meshes.", "BoltzTraP2 interpolated the bands from 851 k-points that symmetry leaves distinct, and misses further points near the edges by about 2 meV. The crystal's lattice planes lie up to 10.7 Å apart, so each k-point near a band edge was put on a line of 16 across the zone, at right angles to those planes. As a check, the sums were repeated with lines of half as many, and with a Fourier series that is smoother from one line to the next, each time with other random shifts. That changes the given tables of Seebeck coefficients and conductivities by 5% or less, with a coefficient's size taken as at least 86 μV/K and at most 500.", "The highest power factor is sought among the dopings of 10¹⁷ to 10²¹ per cm³ that give the coefficient the carriers' own sign, and leave the Fermi level within 0.5 eV of the gap. At 300, 600 and 900 K it is still rising at one of those limits."]}, "run_times": {"this_property": ["r²SCAN+SOC single point with band energies, 3 runs (24 atoms, 32 k-points): from 33 s (bands at 27 k-points) to 2.0 min (bands at 142 k-points) on 16 vCPUs (AMD EPYC), summing to 4.4 min.", "r²SCAN+SOC single point with band energies, 3 runs (24 atoms, 32 k-points, bands at 198 k-points): 2.4 to 2.5 min each on 16 vCPUs (Intel Xeon), summing to 7.2 min.", "BoltzTraP2, band interpolation and Boltzmann transport, 3 runs (24 atoms, 35 bands): from 34 s to 50 s (both of those: 851 irreducible k-points) on 4 vCPUs (AMD EPYC), summing to 2.0 min.", "BoltzTraP2, band interpolation and search for valleys (24 atoms, 35 bands, 263 irreducible k-points): 3 s on 4 vCPUs (AMD EPYC).", "Together these used 3.2 vCPU-hours."]}}